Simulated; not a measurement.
{"formula": "La2MgZr", "space_group": "P4/mmm", "property": "relaxed structure and formation energy", "method": {"name": "r²SCAN", "program": "dft", "known_error": "On alloys and other crystals with few anions or none in our tests, it missed measured formation enthalpies by 0.05 eV per atom and volumes by 1.5% on average. Its competing phases and elements may have used any of our builds. Put on one zero, their energies agreed within 0.13 meV per atom in nine of ten, but about one magnetic run in fifty ended in another state."}, "notes": ["A learned potential took the relaxation's first steps, and DFT finished it. No distortion of lower symmetry was looked for, except any that an order of spins or orbitals brings, so the crystal may be unstable against one.", "The hull is built from a list of measured and predicted phases of these elements, in the same method. Most of those were relaxed by a learned potential and then loosely by DFT, which in a few left the potential's cell as it was.", "In our tests the cohesive energies of 22 transition metals missed by 0.4 eV per atom on average, and a compound carries its elements' errors in proportion.", "The states at the Fermi level are averaged over about 0.1 eV.", "Our list of phases has no other structure of this formula, so none was compared."], "values": {"formation_energy_eV_per_atom": 0.061, "energy_above_hull_meV_per_atom": 130, "cohesive_energy_eV_per_atom": 3.75, "band_gap_eV": 0.0, "states_at_fermi_level_per_eV_per_atom": 1.05, "unenhanced_sommerfeld_coefficient_mJ_per_K2_per_mol_of_atoms": 2.48, "density_g_per_cm3": 5.45, "volume_Å3_per_atom": 29.97, "magnetic_order": "none", "dimensions_of_bonding": 3, "is_polar": false, "nearest_neighbours_Å": {"La–La": 3.45, "Mg–Mg": 3.45, "Zr–Zr": 3.45}, "neighbours": {"La": "4 La at 3.45 Å, 4 Zr at 3.46 Å and 4 Mg at 3.55 Å [cuboctahedron]", "Mg": "4 Mg at 3.45 Å and 8 La at 3.55 Å [cuboctahedron]", "Zr": "4 Zr at 3.45 Å and 8 La at 3.46 Å [cuboctahedron]"}, "lowest_mixture_of_other_formulas": [{"formula": "La4Mg", "space_group": "I4/mmm", "share_of_atoms": 0.417, "formation_energy_eV_per_atom": -0.065, "structure_is_from": "the Materials Project"}, {"formula": "LaMg", "space_group": "Pm-3m", "share_of_atoms": 0.333, "formation_energy_eV_per_atom": -0.125, "structure_is_from": "the Materials Project"}, {"formula": "Zr", "share_of_atoms": 0.25}], "energy_above_that_mixture_meV_per_atom": 130}, "structure": {"cell": {"a": 3.445, "c": 10.1}, "sites": [["La", "2g", 0, 0, 0.2563], ["Mg", "1c", 0.5, 0.5, 0], ["Zr", "1d", 0.5, 0.5, 0.5]], "relaxed_in": "r²SCAN", "before_relaxation": {"source": "a calculated one from the Alexandria database", "space_group": "P4/mmm", "cell": {"a": 3.461, "c": 9.94}, "sites": [["La", "2g", 0, 0, 0.2565], ["Mg", "1c", 0.5, 0.5, 0], ["Zr", "1d", 0.5, 0.5, 0.5]]}}, "notes_on_the_results": {"notes": ["The formation energy is relative to double hcp La, hcp Mg and ω-Zr (lower in r²SCAN than its usual form).", "No lower state came from starting with parallel or opposed spins. The first, coarse run had moments, which died in the relaxation."]}, "run_times": {"relaxation_and_ground_state": ["The learned potential PET-MAD, first guess at the structure, which DFT may not use (4 atoms): 15 s on 4 vCPUs (AMD EPYC).", "r²SCAN single point, 15 runs: from 6 s (4 atoms, 256 k-points, light settings) to 43 s (8 atoms, 128 k-points, spin-polarised, light settings) on 4 vCPUs (Intel Xeon), summing to 4.9 min.", "r²SCAN relaxation, 2 runs (4 atoms, 324 k-points, spin-polarised, 4 steps): 22 to 32 s each on 4 vCPUs (Intel Xeon).", "r²SCAN relaxation (4 atoms, 1,800 k-points, 4 steps): 17 s on 16 vCPUs (Intel Xeon).", "r²SCAN single point with band energies (4 atoms, 384 k-points, bands at 196 k-points): 16 s on 4 vCPUs (Intel Xeon).", "Together these used 30 vCPU-minutes."]}}